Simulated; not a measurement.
{"formula": "InGaN2", "space_group": "I-42d", "property": "quasiparticle band gap", "method": {"name": "G₀W₀ from r²SCAN, without phonons or spin–orbit coupling, but for the values that name the coupling", "program": "dft", "known_error": "In our tests on 16 semiconductors with heavy atoms, none an oxide, G₀W₀ from r²SCAN missed the measured band gap by 0.2 eV on average without spin–orbit coupling, and by 0.13 with it."}, "notes": ["For the gap with spin–orbit coupling, each band edge is moved as the coupling moves it in r²SCAN.", "The DFT code gives the quasiparticle levels, and our own scripts extrapolate them in plane waves and k-points and interpolate them onto a denser mesh of k-points."], "structure": {"cell": {"a": 4.771, "c": 9.364}, "sites": [["In", "4a", 0, 0, 0], ["Ga", "4b", 0, 0, 0.5], ["N", "8d", 0.2863, 0.25, 0.125]], "relaxed_in": "r²SCAN", "starting_structure": "a calculated one from the Alexandria database"}, "values": {"band_gap_eV": 1.49, "gap_type": "direct", "valence_top_at": "Γ", "conduction_bottom_at": "Γ", "least_direct_gap_eV": 1.49, "numerical_error_eV": 0.06, "quasiparticle_weight_at_valence_top": 0.76, "quasiparticle_weight_at_conduction_bottom": 0.8, "gap_between_the_same_states_in_r²SCAN_eV": 0.77, "gap_between_the_same_states_with_bare_exchange_eV": 7.1, "band_gap_with_spin_orbit_eV": 1.49, "least_direct_gap_with_spin_orbit_eV": 1.49}, "measured": ["Measured on In0.5Ga0.5N (alloy, wurtzite, P63mc): band gap 1.75 eV (film, 295 K, optical absorption)."], "ground_state": {"method": "r²SCAN", "program": "dft", "energy_above_hull_meV_per_atom": 33, "band_gap_eV": 0.77, "magnetic_order": "none"}, "notes_on_the_results": {"notes": ["On 432 k-points, with the screening and the empty bands cut off at 100 eV, G₀W₀'s gap is an unconverged 1.26 eV. Extrapolating the mesh, from 147 and 432 points, changes that by +0.03 eV. Extrapolating the basis, by runs with harder PAW files and cutoffs of up to 260 eV on a coarser mesh, and by a remainder that is fitted to higher cutoffs in small cells, changes it by +0.20 eV. The numerical error is about ±0.06 eV, mostly from the basis.", "Spin–orbit coupling changes r²SCAN's gap by under 0.02 eV."]}, "run_times": {"this_property": ["G₀W₀@r²SCAN quasiparticle energies with their ground state, 5 runs (8 atoms): from 5 s (2×2×2 k-mesh, 278 bands, 100 eV screening cutoff) to 28 s (2×2×2 k-mesh, 1,066 bands, 260 eV screening cutoff) on 4 vCPUs (AMD EPYC), summing to 73 s.", "G₀W₀@r²SCAN quasiparticle energies with their ground state (8 atoms, 147 k-points, 278 bands, 100 eV screening cutoff): 16 s on 16 vCPUs (Intel Xeon).", "G₀W₀@r²SCAN quasiparticle energies with their ground state (8 atoms, 432 k-points, 278 bands, 100 eV screening cutoff): 77 s on 60 vCPUs (AMD EPYC).", "r²SCAN single point with band energies, 2 runs (8 atoms, 200 k-points): 12 s (bands at 29 k-points) and 30 s (bands at 44 k-points) on 4 vCPUs (Intel Xeon).", "r²SCAN+SOC single point with band energies (8 atoms, 128 k-points, with a search for the band edges over many further k-points): 21 s on 4 vCPUs (Intel Xeon Platinum 8488C).", "Together these used 90 vCPU-minutes."]}}